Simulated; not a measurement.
{"formula": "CaTaO2N", "space_group": "Pmc2_1", "property": "relaxed structure and ground state", "method": {"name": "r²SCAN", "program": "VASP 6.6.1", "in_general": "The crystal is relaxed with density functional theory in VASP, a plane-wave PAW code, using r²SCAN, a meta-GGA functional, with spin. DFT starts from a learned potential's guess (PET-MAD or PET-OMat) where that lies near the starting structure, and from the starting structure too where the guess goes far. A few collinear magnetic orders are tried wherever a moment survives, and the relaxation keeps the starting symmetry unless such an order lowers it. All this is at 0 K, for perfectly ordered crystals, without zero-point energy, spin–orbit coupling, a Hubbard U or long-range dispersion forces. VASP gives the energies, forces and stresses, and our own optimiser moves the atoms and the cell, with the stress corrected for the finite cutoff.", "caveats": ["The real crystal has O and N mixed. This is an ordered model of it."]}, "structure": {"cell": {"a": 7.79, "b": 5.556, "c": 5.665}, "sites": [["Ca", "2a", 0, 0.2353, 0], ["Ca", "2b", 0.5, 0.2569, 0.0833], ["Ta", "4c", 0.2542, 0.2643, 0.547], ["O", "2a", 0, 0.3291, 0.549], ["O", "2b", 0.5, 0.1524, 0.5037], ["O", "4c", 0.2031, 0.0385, 0.2357], ["N", "4c", 0.2955, 0.4643, 0.8165]], "relaxed_in": "r²SCAN", "starting_structure": "a calculated one from the Materials Project", "before_relaxation": {"space_group": "Pmc2_1", "cell": {"a": 7.858, "b": 5.597, "c": 5.715}, "sites": [["Ca", "2a", 0, 0.2321, 0], ["Ca", "2b", 0.5, 0.2577, 0.0868], ["Ta", "4c", 0.2541, 0.2654, 0.5494], ["O", "2a", 0, 0.332, 0.5555], ["O", "2b", 0.5, 0.1533, 0.5084], ["O", "4c", 0.202, 0.0376, 0.2414], ["N", "4c", 0.296, 0.4643, 0.8212]]}}, "values": {"volume_Å3_per_atom": 12.26, "density_g_per_cm3": 7.23, "formation_energy_eV_per_atom": -2.676, "cohesive_energy_eV_per_atom": 6.75, "band_gap_eV": 1.98, "least_direct_gap_eV": 2.03, "magnetic_order": "none"}, "notes_on_the_results": {"notes": ["Relaxed CaTaO₂N: space group Pmc2_1, 20 atoms in the primitive cell, 12.26 Å³ per atom, 7.23 g/cm³", "Neighbours: Ca1 has 6 O at 2.34 to 2.66 Å and 2 N at 2.83 Å [2 more O at 3.15 Å]. Ca2 has 4 O (1 at 2.32, 1 at 2.45 and 2 at 2.75 Å) and 4 N (2 at 2.48 and 2 at 2.58 Å) [2 more O at 3.31 to 3.33 Å]. Ta has 2 N at 1.92 and 2.02 Å and 4 O (1 at 2.01, 2 at 2.03 and 1 at 2.20 Å) [TaN₂O₄ octahedron, angles 84 to 97°]. O1 and O2 have 2 Ta at 2.01 to 2.03 Å (142 to 159° apart) and 2 Ca at 2.32 to 2.61 Å. O3 has 2 Ta at 2.03 and 2.20 Å and 3 Ca (1 at 2.34, 1 at 2.66 and 1 at 2.75 Å). N has 2 Ta at 1.92 and 2.02 Å (157° apart) and 3 Ca (1 at 2.48, 1 at 2.58 and 1 at 2.83 Å). The shortest Ca–Ta distance is 3.25 Å, Ta–Ta 3.83 Å and Ca–Ca 3.85 Å.", "Formation energy: −2.676 eV per atom, from fcc Ca (space group Fm-3m), bcc Ta (space group Im-3m), O₂ molecules and N₂ molecules.", "Magnetism: no moments survive from a start with parallel spins.", "Band gap (r²SCAN): 1.98 eV, indirect, from the zone-boundary point k = (0.5, 0, 0) to Γ. The least direct gap is 2.03 eV, at Γ. Here k is in the reciprocal axes of the conventional cell."]}, "run_times": {"this_calculation": ["The learned potential PET-MAD, first guess at the structure, which DFT may not use (20 atoms): 10 s on 4 vCPUs (AMD EPYC).", "VASP, r²SCAN single point, 2 runs (20 atoms): 11 min (24 k-points, spin-polarised, light settings) and 12 min (90 k-points) on 4 vCPUs (AMD EPYC).", "The learned potential PET-OMat, finite-difference Hessian to precondition DFT's relaxation (20 atoms): 12 s on 4 vCPUs (Intel Xeon).", "VASP, r²SCAN relaxation (20 atoms, 24 k-points, 2 steps): 97 s on 16 vCPUs (Intel Xeon).", "VASP, r²SCAN single point with band energies (20 atoms, 36 k-points, bands at 110 k-points): 8.9 min on 16 vCPUs (Intel Xeon).", "Together these used 4.4 vCPU-hours."]}}